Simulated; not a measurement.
{"material": "amorphous Al₀.₈Y₀.₂O₁.₅ on GaSb", "family": "amorphous insulators on silicon, germanium and other cubic channels", "design": {"channel": "GaSb", "host": "Al", "guest": "Y", "share": 0.2, "nitrogen": 0}, "what": "one periodic stack of amorphous Al₀.₈Y₀.₂O₁.₅ and GaSb(001), with two interfaces", "formula": "Al56Ga48Y14O117Sb40", "method": "A stack is periodic, with two abrupt interfaces on GaSb(001), and has no native oxide, interlayer, hydrogen or fixed charge. Both of the channel's faces end in Ga. The insulator has just enough extra anions to take the electrons of the faces' cut bonds. The insulator was melted and quenched between the faces by the learned potential PET-MAD, with every mass set to 25 u, under restraints that keep the channel whole, its back bonds free of anions, the anions apart and the film unpolarised. Then r²SCAN relaxed it for up to about eight steps at one k-point, with the channel's inner planes held, and lined up the two sides by the potentials at their atoms. The insulator's edges are medians over 6 cells of the glass alone, which PET-MAD quenched and r²SCAN relaxed. They are from PBE0 with 1/ε∞ of exact exchange, in one snapshot of PET-MAD's zero-point and 300 K vibrations. The channel's edges are HSE06's at r²SCAN's lattice, with the valence edge raised as spin–orbit coupling raises r²SCAN's. The code is our DFT code, but for the channel's lattice and spin–orbit shift and the glass's ε∞, which are VASP's.", "check_against_measurements": {"summary": "This method failed its check, against internal photoemission from one group on 12 channels and photoemission from seven groups on silicon. Between channels, a change in the insulator's conduction edge over the channel's valence edge was 0.68 eV off (root mean square), where 0.5 was allowed and predicting no change gives 0.70. A change of insulator was 0.69 eV off for electrons, against 0.64, and 0.87 for holes, against 0.92. Without silica, both were about twice as far off as predicting no change. Against internal photoemission, the conduction edges of insulators other than silica lay 0.5 eV too low on silicon, on average, and 0.5 eV too high on germanium. Barriers for holes were 0.7 eV too high on average, and Al₂O₃'s and HfO₂'s on silicon 0.9 to 2.3 eV too high. Nine of the alloy channels weren't compared, SiGe among them. The channel's gap, which the barrier for electrons subtracts, is unchecked, as are the density, the permittivity and the bonds.", "properties": {}}, "caveats": ["The potential feels no long-range field, and it sets where the ions near the interface end up, and so the interface's dipole. Melting eight pairs again in r²SCAN moved their mean barriers by up to 0.7 eV, and the standard errors leave that out.", "A stack has a gap if r²SCAN gives it over 0.3 eV at its one k-point. The others are averaged in, and the mean is unsound if they are the majority.", "By our own rule, a cell is partly crystallised if its cations' strongest Bragg peak is over half a perfect crystal's. Glassy ones have 0.15 to 0.4 of it, and some lie between.", "The hybrid's gaps of these glasses can miss those of real films by about 2 eV either way. Silica's is 9.9 eV against a measured 8.9 (Afanas'ev and Stesmans, 2000)."], "against_photoemission": "This very pair wasn't compared. In the check's Al₂O₃ on GaSb, the insulator's conduction edge over the channel's valence edge is within 0.1 eV of one group's measured value, and the barrier for holes is 1.14 eV above what follows from that group's gap of the insulator. This design may miss by another amount.", "this_stack": {"electron_barrier_ev": 2.304, "hole_barrier_ev": 4.072, "r2scan_gap_at_one_k_point_ev": 1.127}, "mean_of_all_stacks": {"electron_barrier_ev": 2.418, "hole_barrier_ev": 3.958, "percent_with_a_gap": 100.0}, "partly_crystallised": false, "strongest_bragg_peak_of_the_cations": 0.162, "mean_atom_of_the_channel_faces": {"bonds_to_insulator_anions": 2.0, "bonds_to_insulator_cations": 0.25, "bonds_along_the_face": 0.0, "share_with_under_four_bonds": 0.062}, "largest_force_left_ev_angstrom": 0.047, "quench_ps": 14.1, "structure_from_learned_potential": {"lattice_angstrom": [[12.272, 0.0, 0.0], [0.0, 12.272, 0.0], [0.0, 0.0, 32.935]], "sites_fractional": [["Ga", 0.0121, 0.0212, 0.4643], ["Ga", 0.2265, 0.2161, 0.479], ["Ga", 0.0215, 0.5125, 0.4632], ["Ga", 0.2142, 0.736, 0.474], ["Ga", 0.5505, 0.0508, 0.4528], ["Ga", 0.7452, 0.2369, 0.4485], ["Ga", 0.5187, 0.5418, 0.4839], ["Ga", 0.7224, 0.7365, 0.4658], ["Sb", 0.1348, 0.3658, 0.4212], ["Sb", 0.3694, 0.1315, 0.4219], ["Sb", 0.1237, 0.8756, 0.4218], ["Sb", 0.3752, 0.6311, 0.4293], ["Sb", 0.6154, 0.3924, 0.4236], ["Sb", 0.8886, 0.1238, 0.4098], ["Sb", 0.628, 0.877, 0.4162], ["Sb", 0.8707, 0.6248, 0.422], ["Ga", 0.0094, 0.2601, 0.37], ["Ga", 0.2524, 0.9981, 0.3743], ["Ga", 0.9981, 0.7506, 0.3745], ["Ga", 0.2547, 0.5017, 0.3764], ["Ga", 0.5005, 0.258, 0.3748], ["Ga", 0.7543, 0.0001, 0.3696], ["Ga", 0.4931, 0.7468, 0.3747], ["Ga", 0.7474, 0.4992, 0.3739], ["Sb", 0.125, 0.125, 0.326], ["Sb", 0.375, 0.375, 0.326], ["Sb", 0.125, 0.625, 0.326], ["Sb", 0.375, 0.875, 0.326], ["Sb", 0.625, 0.125, 0.326], ["Sb", 0.875, 0.375, 0.326], ["Sb", 0.625, 0.625, 0.326], ["Sb", 0.875, 0.875, 0.326], ["Ga", 0.0, 0.0, 0.2795], ["Ga", 0.25, 0.25, 0.2795], ["Ga", 0.0, 0.5, 0.2795], ["Ga", 0.25, 0.75, 0.2795], ["Ga", 0.5, 0.0, 0.2795], ["Ga", 0.75, 0.25, 0.2795], ["Ga", 0.5, 0.5, 0.2795], ["Ga", 0.75, 0.75, 0.2795], ["Sb", 0.125, 0.375, 0.2329], ["Sb", 0.375, 0.125, 0.2329], ["Sb", 0.125, 0.875, 0.2329], ["Sb", 0.375, 0.625, 0.2329], ["Sb", 0.625, 0.375, 0.2329], ["Sb", 0.875, 0.125, 0.2329], ["Sb", 0.625, 0.875, 0.2329], ["Sb", 0.875, 0.625, 0.2329], ["Ga", 0.0, 0.25, 0.1863], ["Ga", 0.25, 0.0, 0.1863], ["Ga", 0.0, 0.75, 0.1863], ["Ga", 0.25, 0.5, 0.1863], ["Ga", 0.5, 0.25, 0.1863], ["Ga", 0.75, 0.0, 0.1863], ["Ga", 0.5, 0.75, 0.1863], ["Ga", 0.75, 0.5, 0.1863], ["Sb", 0.125, 0.125, 0.1397], ["Sb", 0.375, 0.375, 0.1397], ["Sb", 0.125, 0.625, 0.1397], ["Sb", 0.375, 0.875, 0.1397], ["Sb", 0.625, 0.125, 0.1397], ["Sb", 0.875, 0.375, 0.1397], ["Sb", 0.625, 0.625, 0.1397], ["Sb", 0.875, 0.875, 0.1397], ["Ga", 0.0012, 0.9954, 0.0928], ["Ga", 0.2515, 0.2516, 0.0918], ["Ga", 0.0097, 0.4912, 0.0934], ["Ga", 0.246, 0.7511, 0.094], ["Ga", 0.5028, 0.9987, 0.0911], ["Ga", 0.7465, 0.253, 0.0932], ["Ga", 0.5077, 0.4959, 0.0918], ["Ga", 0.7483, 0.749, 0.0919], ["Sb", 0.136, 0.3779, 0.043], ["Sb", 0.3853, 0.1347, 0.0453], ["Sb", 0.1126, 0.8598, 0.0443], ["Sb", 0.3808, 0.6315, 0.0508], ["Sb", 0.6344, 0.3735, 0.0408], ["Sb", 0.8795, 0.1309, 0.0494], ["Sb", 0.6258, 0.8708, 0.0415], ["Sb", 0.8752, 0.6105, 0.0501], ["Ga", 0.9896, 0.2647, 0.0015], ["Ga", 0.2623, 0.9855, 0.0125], ["Ga", 0.9911, 0.7119, 0.9967], ["Ga", 0.293, 0.4904, 0.0024], ["Ga", 0.536, 0.2268, 0.9941], ["Ga", 0.7469, 0.0239, 0.0021], ["Ga", 0.4609, 0.771, 0.998], ["Ga", 0.7956, 0.4683, 0.9972], ["Y", 0.4758, 0.4994, 0.77], ["O", 0.7281, 0.822, 0.5139], ["Y", 0.6486, 0.2476, 0.8897], ["Al", 0.3006, 0.6562, 0.7816], ["Y", 0.5937, 0.6095, 0.6257], ["Al", 0.4473, 0.0561, 0.6657], ["Al", 0.4521, 0.3966, 0.9399], ["O", 0.038, 0.4526, 0.6715], ["O", 0.388, 0.3875, 0.9866], ["Al", 0.1307, 0.4692, 0.6288], ["O", 0.6371, 0.8193, 0.9295], ["O", 0.5252, 0.7767, 0.6416], ["O", 0.7216, 0.0404, 0.5531], ["O", 0.3612, 0.1337, 0.6352], ["Al", 0.4725, 0.232, 0.5429], ["O", 0.8266, 0.4446, 0.7189], ["O", 0.4633, 0.1903, 0.823], ["O", 0.9491, 0.979, 0.6303], ["O", 0.7861, 0.5578, 0.8231], ["O", 0.7717, 0.0946, 0.6952], ["Al", 0.5334, 0.7883, 0.8048], ["O", 0.6513, 0.3055, 0.692], ["Al", 0.3163, 0.2075, 0.8213], ["Al", 0.2235, 0.8341, 0.5769], ["Al", 0.8099, 0.9323, 0.5301], ["O", 0.8866, 0.7587, 0.9583], ["O", 0.0345, 0.8747, 0.7685], ["O", 0.4511, 0.727, 0.9446], ["Al", 0.9255, 0.52, 0.8305], ["O", 0.6267, 0.1088, 0.7644], ["O", 0.5632, 0.8755, 0.5651], ["Y", 0.8955, 0.3976, 0.9104], ["Y", 0.9836, 0.5304, 0.7281], ["O", 0.476, 0.46, 0.5266], ["Al", 0.3448, 0.0657, 0.5858], ["Al", 0.4496, 0.8, 0.593], ["O", 0.8348, 0.0006, 0.7786], ["O", 0.286, 0.081, 0.8442], ["O", 0.0996, 0.7917, 0.6067], ["Al", 0.1176, 0.0895, 0.5474], ["O", 0.023, 0.1687, 0.9605], ["O", 0.8877, 0.8574, 0.5682], ["Al", 0.7378, 0.5561, 0.7338], ["Al", 0.2776, 0.9007, 0.7189], ["Al", 0.4922, 0.4395, 0.578], ["O", 0.263, 0.5752, 0.9562], ["Al", 0.1514, 0.0392, 0.8529], ["Al", 0.2134, 0.6443, 0.7024], ["O", 0.6278, 0.105, 0.9825], ["O", 0.2418, 0.2331, 0.9278], ["O", 0.151, 0.8983, 0.8461], ["O", 0.0732, 0.6729, 0.6941], ["Al", 0.0401, 0.6961, 0.6425], ["O", 0.8601, 0.2158, 0.7601], ["O", 0.9204, 0.9614, 0.8583], ["O", 0.4154, 0.3365, 0.6783], ["O", 0.8206, 0.2539, 0.496], ["Al", 0.5389, 0.9886, 0.7412], ["O", 0.9831, 0.488, 0.5171], ["O", 0.0416, 0.5852, 0.6101], ["Al", 0.943, 0.6757, 0.915], ["Al", 0.3503, 0.2863, 0.6371], ["O", 0.2178, 0.0139, 0.9579], ["O", 0.2037, 0.7602, 0.5301], ["O", 0.79, 0.9721, 0.9469], ["O", 0.8256, 0.7654, 0.8879], ["O", 0.6515, 0.6443, 0.8799], ["O", 0.6252, 0.9122, 0.7106], ["O", 0.0274, 0.37, 0.5982], ["O", 0.3261, 0.5207, 0.8121], ["Al", 0.8721, 0.8911, 0.6609], ["O", 0.036, 0.7617, 0.8865], ["Al", 0.2314, 0.3424, 0.896], ["O", 0.6082, 0.0752, 0.8786], ["Al", 0.6678, 0.1683, 0.6741], ["Al", 0.5726, 0.2279, 0.791], ["O", 0.2324, 0.9667, 0.7663], ["O", 0.8366, 0.6557, 0.735], ["O", 0.6869, 0.1844, 0.6232], ["O", 0.0837, 0.0838, 0.8951], ["O", 0.4348, 0.5265, 0.6146], ["O", 0.3628, 0.8867, 0.9877], ["O", 0.2404, 0.5576, 0.745], ["Al", 0.1623, 0.1011, 0.7678], ["O", 0.1593, 0.9245, 0.6914], ["O", 0.3571, 0.2533, 0.5114], ["O", 0.3432, 0.9225, 0.5872], ["O", 0.5102, 0.6834, 0.5681], ["O", 0.9063, 0.3764, 0.8366], ["O", 0.8073, 0.3797, 0.635], ["Al", 0.9353, 0.8237, 0.8576], ["Al", 0.514, 0.2841, 0.7071], ["O", 0.317, 0.7329, 0.6005], ["O", 0.9072, 0.7569, 0.6411], ["O", 0.2072, 0.6257, 0.8864], ["Al", 0.5389, 0.731, 0.8976], ["O", 0.6488, 0.5058, 0.7706], ["Y", 0.4593, 0.0066, 0.8474], ["O", 0.2287, 0.3513, 0.6268], ["O", 0.9074, 0.9852, 0.4999], ["O", 0.4256, 0.6355, 0.8809], ["O", 0.1138, 0.4193, 0.9106], ["O", 0.4205, 0.3109, 0.587], ["O", 0.6183, 0.6559, 0.4965], ["Y", 0.2433, 0.3377, 0.5591], ["O", 0.4053, 0.9736, 0.707], ["O", 0.717, 0.6886, 0.5833], ["Y", 0.9046, 0.0937, 0.9082], ["O", 0.6898, 0.2977, 0.8139], ["Al", 0.6673, 0.5269, 0.9118], ["O", 0.5328, 0.1407, 0.6947], ["O", 0.7075, 0.4212, 0.8783], ["Al", 0.1434, 0.552, 0.9256], ["Al", 0.8408, 0.2701, 0.8114], ["O", 0.9383, 0.5604, 0.8823], ["Al", 0.981, 0.2319, 0.7248], ["O", 0.6228, 0.4341, 0.5997], ["Al", 0.7003, 0.3125, 0.5958], ["Al", 0.8093, 0.777, 0.6024], ["Y", 0.1692, 0.4108, 0.7885], ["O", 0.2386, 0.1441, 0.5676], ["O", 0.1253, 0.9525, 0.5643], ["Al", 0.176, 0.7613, 0.8689], ["Y", 0.884, 0.1432, 0.6188], ["O", 0.4746, 0.0936, 0.5613], ["O", 0.8685, 0.157, 0.8416], ["O", 0.5115, 0.8259, 0.8567], ["O", 0.0503, 0.3415, 0.7468], ["Y", 0.5834, 0.9904, 0.9336], ["O", 0.5261, 0.2692, 0.9393], ["O", 0.5274, 0.4616, 0.8323], ["Al", 0.158, 0.8624, 0.7939], ["O", 0.4987, 0.9228, 0.7857], ["O", 0.0306, 0.5288, 0.7946], ["O", 0.9122, 0.9067, 0.7088], ["O", 0.0374, 0.6204, 0.9528], ["Y", 0.0924, 0.6114, 0.5469], ["Al", 0.7277, 0.183, 0.529], ["O", 0.0545, 0.1004, 0.7308], ["O", 0.4196, 0.9821, 0.912], ["Al", 0.0142, 0.9034, 0.5918], ["O", 0.9497, 0.2405, 0.6714], ["O", 0.4474, 0.6829, 0.7825], ["O", 0.1292, 0.0903, 0.4925], ["O", 0.251, 0.2103, 0.7734], ["O", 0.266, 0.8058, 0.9103], ["O", 0.5052, 0.318, 0.7577], ["O", 0.6501, 0.1349, 0.4801], ["Al", 0.6749, 0.4571, 0.8247], ["Al", 0.7359, 0.4151, 0.6791], ["Al", 0.0448, 0.9504, 0.7212], ["O", 0.8875, 0.7454, 0.818], ["Al", 0.7782, 0.8287, 0.9341], ["O", 0.9985, 0.1427, 0.568], ["Y", 0.8369, 0.8171, 0.7623], ["O", 0.6139, 0.2591, 0.5487], ["Al", 0.9522, 0.3671, 0.6442], ["Al", 0.407, 0.5089, 0.8579], ["O", 0.782, 0.5238, 0.9448], ["Al", 0.6093, 0.8812, 0.6595], ["O", 0.2334, 0.5755, 0.6549], ["Al", 0.5889, 0.0119, 0.5784], ["O", 0.2805, 0.7569, 0.7285], ["O", 0.5504, 0.9979, 0.6333], ["Al", 0.1511, 0.1332, 0.9385], ["O", 0.3612, 0.4163, 0.8971], ["Y", 0.9615, 0.3146, 0.5374], ["Al", 0.3108, 0.5933, 0.6103], ["O", 0.2152, 0.738, 0.812], ["O", 0.0718, 0.0821, 0.8103], ["O", 0.6644, 0.5424, 0.6854], ["O", 0.6757, 0.7615, 0.8023], ["Al", 0.7532, 0.6934, 0.8411], ["O", 0.8063, 0.2378, 0.9155], ["O", 0.13, 0.2944, 0.5139], ["O", 0.2235, 0.5179, 0.576], ["O", 0.2373, 0.3138, 0.8428], ["Al", 0.9275, 0.0473, 0.8156], ["Al", 0.315, 0.9181, 0.9372], ["O", 0.8119, 0.2526, 0.57], ["Al", 0.3282, 0.6698, 0.9194], ["O", 0.9055, 0.3741, 0.9792], ["Al", 0.6235, 0.7435, 0.5438], ["Al", 0.7723, 0.0993, 0.7484], ["O", 0.1216, 0.6181, 0.4789], ["O", 0.5484, 0.4971, 0.9354], ["O", 0.742, 0.8723, 0.6375]]}, "structure_after_r2scan": {"lattice_angstrom": [[12.272, 0.0, 0.0], [0.0, 12.272, 0.0], [0.0, 0.0, 32.935]], "sites_fractional": [["Ga", 0.004, 0.0212, 0.4636], ["Ga", 0.2171, 0.2181, 0.4785], ["Ga", 0.0159, 0.5121, 0.4628], ["Ga", 0.2076, 0.7341, 0.4739], ["Ga", 0.5456, 0.0485, 0.4522], ["Ga", 0.7395, 0.2378, 0.4478], ["Ga", 0.514, 0.538, 0.4833], ["Ga", 0.7157, 0.7353, 0.4657], ["Sb", 0.1308, 0.3665, 0.4212], ["Sb", 0.3648, 0.1304, 0.4224], ["Sb", 0.1188, 0.8753, 0.4221], ["Sb", 0.3713, 0.6319, 0.43], ["Sb", 0.6117, 0.393, 0.4232], ["Sb", 0.8845, 0.1268, 0.4095], ["Sb", 0.6253, 0.8763, 0.4156], ["Sb", 0.8665, 0.6254, 0.4223], ["Ga", 0.0088, 0.2598, 0.3696], ["Ga", 0.2504, 0.9959, 0.3744], ["Ga", 0.9961, 0.7496, 0.3744], ["Ga", 0.2539, 0.5015, 0.3766], ["Ga", 0.4973, 0.2558, 0.375], ["Ga", 0.7535, 0.9992, 0.3696], ["Ga", 0.4903, 0.745, 0.3745], ["Ga", 0.7462, 0.4987, 0.3736], ["Sb", 0.125, 0.125, 0.326], ["Sb", 0.375, 0.375, 0.326], ["Sb", 0.125, 0.625, 0.326], ["Sb", 0.375, 0.875, 0.326], ["Sb", 0.625, 0.125, 0.326], ["Sb", 0.875, 0.375, 0.326], ["Sb", 0.625, 0.625, 0.326], ["Sb", 0.875, 0.875, 0.326], ["Ga", 0.0, 0.0, 0.2795], ["Ga", 0.25, 0.25, 0.2795], ["Ga", 0.0, 0.5, 0.2795], ["Ga", 0.25, 0.75, 0.2795], ["Ga", 0.5, 0.0, 0.2795], ["Ga", 0.75, 0.25, 0.2795], ["Ga", 0.5, 0.5, 0.2795], ["Ga", 0.75, 0.75, 0.2795], ["Sb", 0.125, 0.375, 0.2329], ["Sb", 0.375, 0.125, 0.2329], ["Sb", 0.125, 0.875, 0.2329], ["Sb", 0.375, 0.625, 0.2329], ["Sb", 0.625, 0.375, 0.2329], ["Sb", 0.875, 0.125, 0.2329], ["Sb", 0.625, 0.875, 0.2329], ["Sb", 0.875, 0.625, 0.2329], ["Ga", 0.0, 0.25, 0.1863], ["Ga", 0.25, 0.0, 0.1863], ["Ga", 0.0, 0.75, 0.1863], ["Ga", 0.25, 0.5, 0.1863], ["Ga", 0.5, 0.25, 0.1863], ["Ga", 0.75, 0.0, 0.1863], ["Ga", 0.5, 0.75, 0.1863], ["Ga", 0.75, 0.5, 0.1863], ["Sb", 0.125, 0.125, 0.1397], ["Sb", 0.375, 0.375, 0.1397], ["Sb", 0.125, 0.625, 0.1397], ["Sb", 0.375, 0.875, 0.1397], ["Sb", 0.625, 0.125, 0.1397], ["Sb", 0.875, 0.375, 0.1397], ["Sb", 0.625, 0.625, 0.1397], ["Sb", 0.875, 0.875, 0.1397], ["Ga", 0.9996, 0.9959, 0.0926], ["Ga", 0.2505, 0.2531, 0.0918], ["Ga", 0.0083, 0.4925, 0.0936], ["Ga", 0.245, 0.7516, 0.0938], ["Ga", 0.5017, 0.9997, 0.0912], ["Ga", 0.746, 0.2533, 0.0931], ["Ga", 0.5073, 0.4966, 0.0917], ["Ga", 0.7468, 0.7505, 0.0919], ["Sb", 0.1328, 0.3786, 0.0428], ["Sb", 0.3834, 0.135, 0.0449], ["Sb", 0.1098, 0.8592, 0.0437], ["Sb", 0.3799, 0.6319, 0.0505], ["Sb", 0.6319, 0.373, 0.0407], ["Sb", 0.8763, 0.1297, 0.0486], ["Sb", 0.6226, 0.8709, 0.041], ["Sb", 0.8723, 0.611, 0.0504], ["Ga", 0.9849, 0.2657, 0.0016], ["Ga", 0.2585, 0.9866, 0.0128], ["Ga", 0.9865, 0.7127, 0.9966], ["Ga", 0.2882, 0.4924, 0.0027], ["Ga", 0.5323, 0.227, 0.9935], ["Ga", 0.7408, 0.0244, 0.0017], ["Ga", 0.4564, 0.7729, 0.9975], ["Ga", 0.7918, 0.471, 0.9973], ["Y", 0.4711, 0.4996, 0.7701], ["O", 0.7183, 0.822, 0.5134], ["Y", 0.6452, 0.2457, 0.8904], ["Al", 0.2923, 0.6535, 0.7819], ["Y", 0.5848, 0.6094, 0.6251], ["Al", 0.4382, 0.0567, 0.6654], ["Al", 0.4478, 0.3998, 0.9403], ["O", 0.0293, 0.4527, 0.6713], ["O", 0.3812, 0.3888, 0.9863], ["Al", 0.123, 0.4702, 0.629], ["O", 0.6312, 0.818, 0.9293], ["O", 0.5149, 0.7763, 0.6408], ["O", 0.7096, 0.0394, 0.5521], ["O", 0.3514, 0.1342, 0.6352], ["Al", 0.4611, 0.2324, 0.5427], ["O", 0.8191, 0.4435, 0.718], ["O", 0.4542, 0.1885, 0.8217], ["O", 0.9384, 0.9802, 0.6297], ["O", 0.7793, 0.5567, 0.8241], ["O", 0.7631, 0.0933, 0.6954], ["Al", 0.5252, 0.7876, 0.8048], ["O", 0.6431, 0.3053, 0.6914], ["Al", 0.3078, 0.2059, 0.8209], ["Al", 0.2131, 0.8339, 0.5765], ["Al", 0.8002, 0.9328, 0.5292], ["O", 0.8802, 0.7577, 0.9587], ["O", 0.027, 0.8704, 0.7674], ["O", 0.4433, 0.73, 0.944], ["Al", 0.9183, 0.5177, 0.8309], ["O", 0.6182, 0.1073, 0.764], ["O", 0.5512, 0.8748, 0.564], ["Y", 0.8903, 0.3962, 0.9113], ["Y", 0.9766, 0.5302, 0.7283], ["O", 0.4713, 0.4576, 0.5263], ["Al", 0.3338, 0.0652, 0.586], ["Al", 0.4397, 0.7987, 0.5921], ["O", 0.8263, 0.9989, 0.7789], ["O", 0.277, 0.0791, 0.8436], ["O", 0.0905, 0.795, 0.6074], ["Al", 0.1075, 0.0888, 0.5462], ["O", 0.0186, 0.1729, 0.9594], ["O", 0.8777, 0.8586, 0.5676], ["Al", 0.7308, 0.5543, 0.7331], ["Al", 0.2688, 0.9009, 0.7187], ["Al", 0.4827, 0.4387, 0.578], ["O", 0.2568, 0.5783, 0.9565], ["Al", 0.1428, 0.037, 0.8525], ["Al", 0.2041, 0.6457, 0.7024], ["O", 0.6236, 0.1061, 0.9807], ["O", 0.2388, 0.2309, 0.9264], ["O", 0.1401, 0.8964, 0.8454], ["O", 0.0642, 0.6737, 0.6936], ["Al", 0.0305, 0.6978, 0.6422], ["O", 0.8517, 0.2137, 0.7604], ["O", 0.9118, 0.9603, 0.8591], ["O", 0.4065, 0.3374, 0.6786], ["O", 0.812, 0.2542, 0.4957], ["Al", 0.5301, 0.986, 0.7411], ["O", 0.976, 0.4883, 0.5165], ["O", 0.0354, 0.5865, 0.6101], ["Al", 0.935, 0.6733, 0.9154], ["Al", 0.3411, 0.2867, 0.6375], ["O", 0.2122, 0.0149, 0.9583], ["O", 0.1933, 0.7589, 0.5299], ["O", 0.7848, 0.9712, 0.9469], ["O", 0.8185, 0.7627, 0.8883], ["O", 0.6441, 0.6436, 0.8797], ["O", 0.6152, 0.9099, 0.71], ["O", 0.0188, 0.3689, 0.598], ["O", 0.3201, 0.5198, 0.8115], ["Al", 0.8612, 0.8928, 0.6604], ["O", 0.0279, 0.7604, 0.8869], ["Al", 0.228, 0.3423, 0.8958], ["O", 0.6003, 0.0754, 0.8787], ["Al", 0.6599, 0.1676, 0.6741], ["Al", 0.5648, 0.2267, 0.7905], ["O", 0.2228, 0.9655, 0.7662], ["O", 0.8296, 0.6539, 0.7351], ["O", 0.6789, 0.1831, 0.6233], ["O", 0.0779, 0.0811, 0.8952], ["O", 0.4263, 0.5267, 0.6144], ["O", 0.3588, 0.889, 0.9875], ["O", 0.2271, 0.5585, 0.7451], ["Al", 0.1518, 0.0992, 0.7678], ["O", 0.151, 0.9246, 0.6911], ["O", 0.3454, 0.2546, 0.5117], ["O", 0.3322, 0.9221, 0.587], ["O", 0.5008, 0.682, 0.5672], ["O", 0.8977, 0.3744, 0.8367], ["O", 0.8002, 0.3778, 0.6346], ["Al", 0.9275, 0.8227, 0.858], ["Al", 0.5062, 0.2846, 0.7068], ["O", 0.3073, 0.7317, 0.5995], ["O", 0.8974, 0.7582, 0.6404], ["O", 0.2002, 0.6263, 0.8866], ["Al", 0.532, 0.7304, 0.8975], ["O", 0.6436, 0.5042, 0.7708], ["Y", 0.4528, 0.0069, 0.8473], ["O", 0.2188, 0.3504, 0.628], ["O", 0.8973, 0.9847, 0.4985], ["O", 0.4181, 0.6357, 0.8807], ["O", 0.1112, 0.4187, 0.9112], ["O", 0.4096, 0.3111, 0.5871], ["O", 0.6118, 0.6544, 0.4958], ["Y", 0.2294, 0.3337, 0.5604], ["O", 0.3965, 0.974, 0.7069], ["O", 0.7077, 0.6889, 0.5827], ["Y", 0.8989, 0.0929, 0.9092], ["O", 0.6812, 0.2965, 0.814], ["Al", 0.6613, 0.5274, 0.9122], ["O", 0.5241, 0.1416, 0.6939], ["O", 0.6992, 0.4201, 0.8789], ["Al", 0.1376, 0.5521, 0.9259], ["Al", 0.832, 0.2686, 0.8115], ["O", 0.9339, 0.5581, 0.8825], ["Al", 0.9721, 0.23, 0.7247], ["O", 0.6133, 0.4318, 0.6002], ["Al", 0.69, 0.3103, 0.5954], ["Al", 0.7995, 0.7778, 0.6017], ["Y", 0.1612, 0.4081, 0.7878], ["O", 0.2272, 0.1425, 0.5678], ["O", 0.1142, 0.9516, 0.5629], ["Al", 0.1673, 0.7614, 0.8692], ["Y", 0.8757, 0.1451, 0.618], ["O", 0.4625, 0.0936, 0.561], ["O", 0.8588, 0.1562, 0.842], ["O", 0.5046, 0.8258, 0.8567], ["O", 0.0419, 0.3395, 0.7465], ["Y", 0.5761, 0.9882, 0.9334], ["O", 0.5229, 0.2732, 0.9393], ["O", 0.5211, 0.4635, 0.8323], ["Al", 0.1494, 0.8593, 0.7934], ["O", 0.4901, 0.9215, 0.7856], ["O", 0.0221, 0.5258, 0.7947], ["O", 0.9029, 0.9052, 0.7083], ["O", 0.0308, 0.6194, 0.953], ["Y", 0.0842, 0.6099, 0.5466], ["Al", 0.7175, 0.1826, 0.528], ["O", 0.0448, 0.0982, 0.7307], ["O", 0.4123, 0.983, 0.9115], ["Al", 0.0039, 0.9045, 0.5911], ["O", 0.9422, 0.2397, 0.6713], ["O", 0.4391, 0.6825, 0.7825], ["O", 0.1222, 0.09, 0.4916], ["O", 0.2399, 0.2087, 0.7735], ["O", 0.2576, 0.8072, 0.9102], ["O", 0.4986, 0.318, 0.7574], ["O", 0.6443, 0.1349, 0.4787], ["Al", 0.668, 0.4567, 0.8252], ["Al", 0.7278, 0.4144, 0.6782], ["Al", 0.0358, 0.9479, 0.7207], ["O", 0.8788, 0.7459, 0.8182], ["Al", 0.7722, 0.8276, 0.9344], ["O", 0.9882, 0.1423, 0.5667], ["Y", 0.8294, 0.8153, 0.7621], ["O", 0.6029, 0.2575, 0.5483], ["Al", 0.9447, 0.3664, 0.6443], ["Al", 0.4, 0.5096, 0.8575], ["O", 0.7779, 0.5251, 0.9445], ["Al", 0.5987, 0.8811, 0.6587], ["O", 0.2264, 0.5756, 0.6553], ["Al", 0.5768, 0.0109, 0.5772], ["O", 0.2719, 0.7571, 0.7283], ["O", 0.5394, 0.9974, 0.6325], ["Al", 0.1462, 0.1334, 0.9379], ["O", 0.3572, 0.4172, 0.897], ["Y", 0.9504, 0.3157, 0.5368], ["Al", 0.302, 0.5927, 0.6101], ["O", 0.2078, 0.7364, 0.8122], ["O", 0.0613, 0.08, 0.8103], ["O", 0.6566, 0.5419, 0.6847], ["O", 0.6674, 0.76, 0.8021], ["Al", 0.7455, 0.6928, 0.841], ["O", 0.8023, 0.2373, 0.9166], ["O", 0.1188, 0.2935, 0.5139], ["O", 0.2147, 0.5155, 0.5765], ["O", 0.2317, 0.3144, 0.8425], ["Al", 0.917, 0.0461, 0.8164], ["Al", 0.3084, 0.9192, 0.9371], ["O", 0.8012, 0.252, 0.5692], ["Al", 0.321, 0.6713, 0.9191], ["O", 0.9014, 0.3763, 0.9797], ["Al", 0.6141, 0.7427, 0.5431], ["Al", 0.7638, 0.0971, 0.7485], ["O", 0.1189, 0.614, 0.4787], ["O", 0.5432, 0.5015, 0.9371], ["O", 0.7316, 0.8725, 0.6369]]}, "definitions": "The barrier for holes is the channel's valence edge less the insulator's, and that for electrons is the insulator's conduction edge less the channel's. By our own rule, the glass's valence edge passes over one filled level for every 20 anions, which in oxides usually puts it 0.2 to 0.7 eV under the highest, and with nitrogen can put it further. Its conduction edge passes over up to as many empty levels that are spread over fewer than ten atoms.", "run_times": ["r²SCAN and HSE06 on the channel's crystal in our DFT code (8 atoms): 64 s on 16 vCPUs (AMD EPYC).", "melt, quench and vibrations of the glass with PET-MAD, 6 runs (115 atoms): 1,023 to 2,769 s each on 4 vCPUs (AMD EPYC, Intel Xeon).", "r²SCAN relaxation of the glass in our DFT code, 6 runs (115 atoms): 111 to 410 s each on 16 vCPUs (AMD EPYC, Intel Xeon).", "levels of the glass in our DFT code, once with HSE06 and twice with dielectric-dependent PBE0, 6 runs (115 atoms): 162 to 197 s each on 16 vCPUs (AMD EPYC).", "melt and quench of the insulator on the channel with PET-MAD, 10 runs (275 atoms): 1,035 to 1,740 s each on 16 vCPUs (AMD EPYC, Intel Xeon).", "r²SCAN relaxation of the stack in our DFT code, 10 runs (275 atoms): 276 to 1,028 s each on 16 vCPUs (AMD EPYC, Intel Xeon)."]}